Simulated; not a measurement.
{"formula": "Zr3Rh2IrAl3", "space_group": "P-62m", "property": "optical response and colour of a metal", "method": {"name": "r²SCAN", "program": "dft", "known_error": "In our tests on 21 metals, its reflectance near 633 nm missed the measured one by 4 percentage points in the median, but by 19 to 28 in copper, TiN and AuAl₂, and in an earlier test by 38 in VN."}, "notes": ["The spectrum is that of independent particles, without local fields or spin–orbit coupling. The free electrons' damping isn't calculated, but taken as 0.1 eV. The transitions between bands are smeared by 0.1 eV, and their lifetimes, which would smooth peaks and dips, are left out.", "A reflectance is a flat surface's at normal incidence, and the colour is that of its mirror reflection in daylight. They and ε are means over polarisations. The film is free-standing and has that mean ε, and the sunlight is AM1.5G. The sphere is far smaller than the wavelength, and a value for a range is a mean over photon energy.", "The lowest plasmon is taken as the first energy at which ε₁ rises through zero with an ε₂ under 2, or under 5 if that zero is sharp. The strongest peak of energy loss can lie far higher. Over 8 eV ε₁ often grazes zero, so the plasmon can be many eV wide, and another zero could have counted. Its energy hasn't been tested against measurement."], "structure": {"cell": {"a": 7.046, "c": 3.612}, "sites": [["Zr", "3f", 0.4069, 0, 0], ["Rh", "2d", "1/3", "2/3", 0.5], ["Ir", "1a", 0, 0, 0], ["Al", "3g", 0.7463, 0, 0.5]], "relaxed_in": "r²SCAN", "starting_structure": "a calculated one from the Open Quantum Materials Database"}, "values": {"unscreened_plasma_energy_of_free_electrons_eV": 3.68, "least_unscreened_plasma_energy_over_polarisations_eV": 2.79, "polarisation_of_plasmon_and_onset": "along c", "lowest_plasmon_eV": 16.73, "interband_onset_eV": null, "reflectance_percent": {"450 nm": 52, "550 nm": 52, "633 nm": 56, "650 nm": 57}, "permittivity_at_633_nm": {"ε1": 1.3, "ε2": 24}, "interband_ε2": {"0.5 eV": 70, "0.75 eV": 36, "1 eV": 29, "1.25 eV": 19, "1.5 eV": 20, "2 eV": 23, "3 eV": 17, "5 eV": 9.3}, "colour_CIELAB": {"L*": 78, "a*": 1, "b*": 1, "C*": 2}, "sunlight_absorbed_by_an_opaque_piece_percent": 44, "daylight_through_a_10_nm_film_percent": 20, "width_of_hyperbolic_range_eV": 0.0, "absorption_of_a_small_sphere_in_water_um2_per_um3": {"400 to 700 nm": 12, "700 to 1350 nm": 5.1}, "mean_interband_ε2_from_800_to_2500_nm": 31}, "ground_state": {"method": "r²SCAN", "program": "dft", "energy_above_hull_meV_per_atom": 28, "magnetic_order": "none"}, "notes_on_the_results": {"notes": ["The free electrons' plasma energy is 3.68 eV (2.8 across c and 5.0 along c). The plasmon is given for light polarised along c, where the crystal conducts best. That polarisation's ε₁ first rises through zero at 1.28 eV, but with an ε₂ of 15 that is too damped to count as a plasmon. The lowest zero that is sharp, or has little loss, is the plasmon at 16.73 eV.", "Up to 8 eV, the mean ε₂ of the transitions between bands has a local peak of 29 at 1.8 eV. For light polarised along c, the ε₂ of the transitions between bands is already over 1 at 0.3 eV, the lowest energy that is looked at, so no onset is given. A clear window, in which it stays under 1 just above the plasmon, is looked for only where the plasmon lies under 5 eV.", "At 633 nm, by axis, ε is 4.2 + 25i across c and −4.5 + 23i along c. Depending on the polarisation, it reflects 55% across c and 60% along c, a contrast of 5 points.", "Between 0.5 and 5 eV, a small sphere of it in water absorbs with its most prominent peak at 1.28 eV, where its cross-section for each volume is 6.9 μm² per μm³ and ε is −0.15 + 15i for the polarisation that absorbs most. By 5 eV that cross-section has risen further, to 56. The sphere's plasmon needs ε₁ near −3.5 and a small ε₂.", "From 2.43 eV to 2.91 eV, ε₁ is negative for one polarisation and positive for another, and that is the widest of several such stretches. But to count as hyperbolic it has to be larger in size than ε₂ in both, and no such range is 0.05 eV wide. Within that stretch it comes nearest at 2.60 eV, where ε is −4.1 + 19i across c and 7.9 + 16i along c."]}, "run_times": {"this_property": ["r²SCAN single point with independent-particle optics (9 atoms, 432 k-points, 128 bands, k·p interpolation between the k-points): 80 s on 4 vCPUs (AMD EPYC)."]}}